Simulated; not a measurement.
{"formula": "La8As4PSe3", "space_group": "R-3m", "property": "plasma frequency and Fermi velocity", "method": {"name": "r²SCAN+rVV10", "program": "The DFT code and BoltzTraP2 26.3.1", "known_error": "In our tests on 28 metals, its plasma frequencies missed the measured ones by 13% in the median and were mostly too high, most of all in the magnets Fe and FeSn, at 1.7 and 2.6 times the measured."}, "notes": ["BoltzTraP2 interpolated the bands from 146 irreducible k-points. The sums over the Fermi surface are at 300 K, without spin–orbit coupling. The plasma frequency is Drude's, unscreened. All electrons are taken to have one mean free path λ, which isn't calculated. Correlations that make electrons heavier are left out."], "structure": {"cell": {"a": 8.662, "c": 21.181}, "sites": [["La", "6c", 0, 0, 0.2529], ["La", "18h", 0.1635, 0.8365, 0.5843], ["As", "3a", 0, 0, 0], ["As", "9e", 0.5, 0, 0], ["P", "3b", 0, 0, 0.5], ["Se", "9d", 0.5, 0, 0.5]], "relaxed_in": "r²SCAN+rVV10", "starting_structure": "a calculated one from the Alexandria database"}, "values": {"plasma_frequency_eV": 3.86, "rms_fermi_velocity_1e5_m_per_s": 7.04, "resistivity_times_mean_free_path_1e-16_ohm_m2": 23.7, "lowest_plasma_frequency_eV": 3.86, "highest_plasma_frequency_eV": 3.88, "resistivity_times_mean_free_path_along_best_axis_1e-16_ohm_m2": 23.7, "resistivity_times_mean_free_path_along_worst_axis_1e-16_ohm_m2": 23.7}, "ground_state": {"method": "r²SCAN+rVV10", "program": "dft", "energy_above_hull_meV_per_atom": 6, "magnetic_order": "none"}, "notes_on_the_results": {"notes": ["The plasma frequency is 3.86 eV in the ab plane and 3.88 along c, with a root mean square of 3.86. On their own k-mesh, these sums have 0.33 states per eV and atom at the Fermi level."]}, "run_times": {"this_property": ["r²SCAN+rVV10 single point with band energies, 5 runs (16 atoms, 5×5×5 k-mesh): from 16 s (bands at 31 k-points) to 72 s (bands at 320 k-points) on 16 vCPUs (AMD EPYC), summing to 3.5 min.", "BoltzTraP2, band interpolation and Boltzmann transport, 3 runs (16 atoms): from 3 s (4 bands, 31 irreducible k-points) to 3 s (4 bands, 146 irreducible k-points) on 4 vCPUs (AMD EPYC), summing to 9 s.", "Together these used 57 vCPU-minutes."]}}